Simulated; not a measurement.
{"formula": "LaCr2CmO6", "space_group": "Pmc2_1", "property": "altermagnetism and spin splitting", "method": {"name": "r²SCAN+U (U = 1 eV on Cr)", "program": "dft", "known_error": "Its classing of a given order agreed with a second analysis for all 137 antiferromagnets in our tests, and r²SCAN overstated the largest splitting by 40% in the one metal that we set against photoemission (Yang et al., arXiv:2405.12575)."}, "notes": ["These values belong to the calculated collinear order, which may well not be the real one, and another order would have others.", "In the calculated order, spins are opposed in half of the Cm–Cr pairs at 3.15 Å and in half at 3.30 Å. The real crystal's pattern can be another.", "The remaining notes are on the crystal's structure and ground state.", "Nearly all the compounds of Cm from which the hull is built are copies of like elements' compounds, so a missing competing phase is likelier than usual.", "In our tests on oxides, the gap in r²SCAN with a U missed measured ones by 0.5 eV on average, and was about as often too wide as too narrow.", "r²SCAN+U can choose the wrong magnetic order, or give one to a crystal that really has none."], "structure": {"cell": {"a": 7.744, "b": 5.456, "c": 5.515}, "sites": [["La", "2a", 0, 0.2428, 0], ["Cr", "4c", 0.253, 0.2484, 0.4661], ["Cm", "2b", 0.5, 0.2602, 0.9205], ["O", "2a", 0, 0.3203, 0.4542], ["O", "2b", 0.5, 0.1651, 0.488], ["O", "4c", 0.2133, 0.0383, 0.7541], ["O", "4c", 0.2961, 0.4631, 0.1799]], "relaxed_in": "r²SCAN+U (U = 1 eV on Cr)", "starting_structure": "a guess, made by putting other elements into another crystal's structure, with its cell estimated from like compounds, by learned potentials and a fit to DFT's volumes"}, "values": {"is_altermagnet": true, "largest_spin_moment_within_a_sphere_μB": 6.41, "wave_type": "d", "mean_splitting_in_the_top_1_eV_of_filled_states_eV": 0.022, "mean_splitting_in_the_bottom_1_eV_of_empty_states_eV": 0.015, "largest_splitting_in_those_filled_states_eV": 0.12, "is_clearly_below_other_sorts_of_order": null, "best_other_order_less_best_altermagnet_meV_per_magnetic_atom": 1.5}, "ground_state": {"method": "r²SCAN+U", "program": "dft", "energy_above_hull_meV_per_atom": 3, "magnetic_order": "antiferromagnetic"}, "notes_on_the_results": {"notes": ["It is an altermagnet, of d-wave type. No translation or inversion takes one spin's atoms to the other's, but a glide reflection does. So the two spins' bands are split, with a sign that changes across two surfaces through Γ. Of the orders that were searched, the best that isn't an altermagnet lies 1.5 meV per Cr or Cm atom higher. An order that alternates from cell to cell is no altermagnet. For each of the 7 distinct ways to double the cell, the one that is most like this order was also run, with no atom moved from this order's own relaxed structure. The lowest of those, which alternates across the (100) planes, lies 6.8 meV per Cr or Cm atom higher. The energy that is given for the best other order counts the lowest of the doubled cells too.", "The splittings leave out spin–orbit coupling, and are between each band and the same band of the other spin at its k-point. A mean splitting is over a mesh of 1,009 k-points that is skewed to keep off the planes where symmetry allows no splitting. The largest splitting found in the top 1 eV of the filled states is 0.12 eV, between −0.32 and −0.20 eV from the valence top, at a point near k = (0.34, 0.24, 0.04). Bands are paired in order of energy, which understates a splitting where they cross. Here k is in the reciprocal axes of the conventional cell."]}, "run_times": {"this_property": ["r²SCAN+U single point with band energies, 2 runs (20 atoms, 200 k-points, bands at 252 k-points, spin-polarised): 7.4 to 7.5 min each on 16 vCPUs (Intel Xeon).", "r²SCAN+U single point, 8 runs (spin-polarised): from 53 s to 2.3 min (both of those: 40 atoms, 48 k-points) on 16 vCPUs, summing to 15 min.", "Together these used 7.8 vCPU-hours."]}}